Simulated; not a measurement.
{"formula": "Li3Pb2US6", "space_group": "C2/m", "property": "altermagnetism and spin splitting", "method": {"name": "r²SCAN", "program": "dft", "known_error": "Its classing of a given order agreed with a second analysis for all 137 antiferromagnets in our tests, so it is as sure as the calculated order and structure."}, "notes": ["In the calculated order, spins are opposed in all of the U–U pairs at 6.53 Å and in none at 6.98 Å. The real crystal's pattern can be another.", "The values leave out spin–orbit coupling.", "The remaining notes are on the crystal's structure and ground state.", "A partly filled 5f shell has several states in r²SCAN, and a calculation can end in one that is up to 0.1 eV per atom above the lowest, with another gap and another ranking of the magnetic orders.", "The moments on uranium are the spins alone, without the orbital moment, which opposes the spin and is usually as large or larger. The real moments on uranium, and their order, may be quite different, or they may vanish.", "r²SCAN puts the filled 5f levels of uranium too high and the empty ones too low, so the real gap may be much wider than r²SCAN's.", "With spin–orbit coupling a gap in r²SCAN is usually too narrow, so it needn't be nearer the real one than the gap without.", "r²SCAN can choose the wrong magnetic order, or give one to a crystal that really has none."], "structure": {"cell": {"a": 6.978, "b": 12.564, "c": 6.533, "beta": 109.21}, "sites": [["Li", "2a", 0, 0, 0], ["Li", "4g", 0, 0.369, 0], ["Pb", "4h", 0, 0.1728, 0.5], ["U", "2d", 0, 0.5, 0.5], ["S", "4i", 0.2645, 0, 0.7426], ["S", "8j", 0.2257, 0.353, 0.7563]], "relaxed_in": "r²SCAN", "starting_structure": "a calculated one from the Alexandria database"}, "values": {"is_altermagnet": false, "largest_spin_moment_within_a_sphere_μB": 1.21}, "ground_state": {"method": "r²SCAN", "program": "dft", "energy_above_hull_meV_per_atom": 12, "magnetic_order": "antiferromagnetic"}, "notes_on_the_results": {"notes": ["It isn't an altermagnet, since a translation takes one spin's atoms to the other's, which makes the two spins' bands the same at every k-point. None of the orders that were searched is one."]}}